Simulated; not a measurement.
{"formula": "Zr2MnIr", "space_group": "P4/mmm", "property": "relaxed structure and formation energy", "method": {"name": "r²SCAN", "program": "dft", "known_error": "On magnetic metals in our tests, it missed measured formation enthalpies by 0.08 eV per atom and volumes by 2% on average. Its competing phases and elements may have used any of our builds. Put on one zero, their energies agreed within 0.13 meV per atom in nine of ten, but about one magnetic run in fifty ended in another state."}, "notes": ["A learned potential took the relaxation's first steps, and DFT finished it. No distortion of lower symmetry was looked for, except any that an order of spins or orbitals brings, so the crystal may be unstable against one.", "The values with spin–orbit coupling rest on a further run, with no atom moved and the spins started along c. All the others leave it out.", "The hull is built from a list of measured and predicted phases of these elements, in the same method. Most of those were relaxed by a learned potential and then loosely by DFT, which in a few left the potential's cell as it was.", "In our tests the cohesive energies of 22 transition metals missed by 0.4 eV per atom on average, and a compound carries its elements' errors in proportion.", "The states at the Fermi level are averaged over about 0.1 eV.", "The formation energy is relative to ω-Zr (lower in r²SCAN than its usual form), antiferromagnetic δ-Mn (lower in r²SCAN than its usual form) and fcc Ir.", "r²SCAN can give a metal moments that are too large, or that the real one lacks, and can choose the wrong order."], "caution": "Some of these results are doubtful; see the notes after them.", "values": {"formation_energy_eV_per_atom": -0.485, "energy_above_hull_meV_per_atom": 131, "cohesive_energy_eV_per_atom": 5.92, "band_gap_eV": 0.0, "states_at_fermi_level_per_eV_per_atom": 0.64, "unenhanced_sommerfeld_coefficient_mJ_per_K2_per_mol_of_atoms": 1.51, "density_g_per_cm3": 9.83, "volume_Å3_per_atom": 18.15, "magnetic_order": "antiferromagnetic", "kind_of_order_is_decided_in_this_method": true, "net_moment_μB_per_formula_unit": 0.0, "formation_energy_with_spin_orbit_eV_per_atom": -0.479, "band_gap_with_spin_orbit_eV": 0.0, "states_at_fermi_level_with_spin_orbit_per_eV_per_atom": 0.66, "dimensions_of_bonding": 3, "is_polar": false, "nearest_neighbours_Å": {"Zr–Ir": 2.85, "Zr–Mn": 2.9}, "neighbours": {"Zr": "4 Ir at 2.85 Å, 4 Mn at 2.90 Å and 6 Zr (4 at 3.20, 1 at 3.46 and 1 at 3.65 Å)", "Mn": "8 Zr at 2.90 Å and 4 Mn at 3.20 Å", "Ir": "8 Zr at 2.85 Å and 4 Ir at 3.20 Å"}, "shortest_distances_of_other_pairs_Å": {"Mn–Ir": 3.55}, "lowest_mixture_of_other_formulas": [{"formula": "Zr2Ir", "space_group": "Pnma", "share_of_atoms": 0.5, "formation_energy_eV_per_atom": -0.765, "structure_is_from": "Alexandria"}, {"formula": "Zr2Mn3Ir", "space_group": "R-3m", "share_of_atoms": 0.5, "formation_energy_eV_per_atom": -0.467, "structure_is_from": "Alexandria"}], "energy_above_that_mixture_meV_per_atom": 131}, "structure": {"cell": {"a": 3.197, "c": 7.104}, "sites": [["Zr", "2g", 0, 0, 0.2566], ["Mn", "1c", 0.5, 0.5, 0], ["Ir", "1d", 0.5, 0.5, 0.5]], "relaxed_in": "r²SCAN", "before_relaxation": {"source": "a guess, made by putting other elements into a known structure and scaling its cell", "space_group": "P4/mmm", "cell": {"a": 3.233, "c": 6.488}, "sites": [["Zr", "2g", 0, 0, 0.2377], ["Mn", "1c", 0.5, 0.5, 0], ["Ir", "1d", 0.5, 0.5, 0.5]]}}, "notes_on_the_results": {"notes": ["Another structure of this formula, one built by analogy with a form of Hf₂MnIr, in space group Fm-3m, lies 3 meV per atom above the crystal, which counts as a tie, and has nearly the same volume.", "Against the structure on which the magnetic orders were first compared, the lowest one's relaxation strains the crystal by up to 5.1%."]}, "run_times": {"relaxation_and_ground_state": ["The learned potential PET-OMat, first guess at the structure, which DFT may not use (4 atoms): 6 s on 4 vCPUs (AMD EPYC).", "r²SCAN single point, 7 runs (4 atoms, spin-polarised): from 6 s (128 k-points) to 15 s (486 k-points, light settings) on 4 vCPUs (AMD EPYC), summing to 83 s.", "r²SCAN relaxation, 3 runs (4 atoms, spin-polarised): from 17 s (486 k-points, 6 steps) to 21 s (512 k-points, 5 steps) on 4 vCPUs (AMD EPYC), summing to 59 s.", "r²SCAN relaxation, 5 runs: from 11 s (4 atoms, 3,150 k-points, 6 steps) to 22 s (4 atoms, 3,150 k-points, spin-polarised, 5 steps) on 16 vCPUs (AMD EPYC), summing to 82 s.", "r²SCAN single point, 16 runs: from 5 s (4 atoms, 486 k-points, light settings) to 59 s (8 atoms, 256 k-points, spin-polarised, light settings) on 4 vCPUs (AMD EPYC), summing to 5.2 min.", "r²SCAN single point with band energies (8 atoms, 676 k-points, bands at 162 k-points, spin-polarised): 16 s on 16 vCPUs (AMD EPYC).", "r²SCAN single point with density of states (8 atoms, 162 k-points, 1,296-point k-mesh for the density of states, spin-polarised): 7 s on 16 vCPUs (AMD EPYC).", "r²SCAN+SOC single point with density of states (8 atoms, 162 k-points, 1,296-point k-mesh for the density of states): 31 s on 16 vCPUs (AMD EPYC).", "Together these used 67 vCPU-minutes."]}}